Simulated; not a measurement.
{"formula": "SrP2", "space_group": "P2_1/c", "property": "surface energy and band edges", "of": {"face": "(0 0 1)", "termination": "half a plane of Sr, with P at 0.39 Å beneath it as cut"}, "method": {"name": "r²SCAN on a slab, with HSE06 for the band edges that are marked so", "program": "dft", "known_error": "In our tests on ten faces, ionisation energies were on average 0.4 eV off in HSE06 and 0.8 in r²SCAN, and up to 1.1 and 1.7 too low (MgO), and seven faces' affinities 0.3 and 0.4 eV off on average, and up to 0.9 and 1.2; the surface energy is untested."}, "notes": ["The band edges given are the crystal's own.", "Broken P–P bonds may be left dangling, and a face that rebonds can have a far lower energy and other band edges.", "The surface stress is rough: in our test on one face of a metal, it went from 0.8 to 1.9 N/m with the mesh and the thickness.", "The cut leaves half of one plane on each side, and a face that ends in a whole plane can have very different values.", "The cut breaks 15.0 Sr–P (3.05 to 3.42 Å) and 2.7 P–P (2.24 Å) bonds per nm², for the two new faces together.", "The slab is bare and stoichiometric. A learned potential (PET-OMat) chose its cut and starting positions, from which r²SCAN relaxed it, with its middle held. A reconstruction may have been missed."], "caution": "Some of these results are doubtful; see the notes after them.", "structure": {"cell": {"a": 6.152, "b": 11.947, "c": 7.499, "beta": 126.8}, "sites": [["Sr", "2a", 0, 0, 0], ["Sr", "4e", 0.2907, 0.1667, 0.6869], ["P", "4e", 0.1609, 0.6932, 0.3326], ["P", "4e", 0.2912, 0.6319, 0.9345], ["P", "4e", 0.4309, 0.6017, 0.2831]], "relaxed_in": "r²SCAN", "starting_structure": "a calculated one from the Materials Project", "slab": {"atoms": 108, "thickness_A": 18.0, "surface_cell": {"a": 11.95, "b": 12.3, "gamma": 90.0}}}, "values": {"surface_energy_J_per_m2": 0.77, "ionisation_energy_eV": 3.73, "electron_affinity_eV": 2.68, "ionisation_energy_hse06_eV": 3.92, "electron_affinity_hse06_eV": 2.47, "work_function_eV": 3.48, "gap_at_face_eV": 0.0, "tensile_surface_stress_averaged_over_directions_N_per_m": 0.8, "outer_atoms_move_out_from_slab_middle_A": {"Sr": -0.56}}, "ground_state": {"method": "r²SCAN", "program": "dft", "energy_above_hull_meV_per_atom": 0, "magnetic_order": "none"}, "notes_on_the_results": {"notes": ["The face has states of its own at the Fermi level. Moments or a larger reconstruction could open a gap and lower the energy.", "HSE06 was run on a mesh that is coarse for a slab with no gap, so its band edges are less sure.", "Another cut of this face, which the learned potential puts about as low or lower, wasn't calculated to the end or failed a check.", "The remaining notes are on the crystal's structure and ground state.", "At its size, the gap in r²SCAN is typically 20 to 40% too narrow, by our tests, and can be under half the real one."]}, "run_times": {"this_property": ["The learned potential PET-OMat, first guess at the structure, which DFT may not use (18 atoms): 11 s on 4 vCPUs (Intel Xeon).", "The learned potential PET-OMat, screening and relaxations of candidate slabs, 3 runs (at most 128 atoms): from 69 s (1 face) to 6.2 min (14 faces) on 16 vCPUs, summing to 10 min.", "r²SCAN relaxation in a fixed cell, 10 runs (cell with vacuum): from 37 s (72 atoms, 6 k-points, 6 steps) to 7.8 min (108 atoms, 12 k-points, 9 steps) on 16 vCPUs (Intel Xeon), summing to 24 min.", "r²SCAN single point, 15 runs: from 9 s (18 atoms, 90 k-points) to 7.2 min (108 atoms, 25 k-points, cell with vacuum) on 16 vCPUs (Intel Xeon), summing to 19 min.", "r²SCAN single point (18 atoms, 585 k-points): 98 s on 4 vCPUs (Intel Xeon 6975P-C).", "r²SCAN single point, 2 runs (36 atoms): 7 s (3×3×3 k-mesh) and 17 s (9 k-points, cell with vacuum) on 16 vCPUs (AMD EPYC).", "HSE06 single point with band energies (18 atoms, 40 k-points, bands at 5 k-points): 26 s on 32 vCPUs (Intel Xeon).", "r²SCAN single point with band energies, 2 runs (18 atoms, bands at 1 k-point): 10 s (18 k-points) and 15 s (40 k-points) on 4 vCPUs (Intel Xeon).", "r²SCAN single point with band energies, 3 runs (cell with vacuum): from 1.7 min (54 atoms, 15 k-points, bands at 17 k-points) to 6.7 min (108 atoms, 25 k-points, bands at 14 k-points) on 16 vCPUs (Intel Xeon), summing to 11 min.", "HSE06 single point, 4 runs (cell with vacuum): from 94 s (36 atoms, 4 k-points) to 7.8 min (72 atoms, 4 k-points) on 16 vCPUs (Intel Xeon), summing to 15 min.", "r²SCAN relaxation in a fixed cell (36 atoms, 6 k-points, cell with vacuum, 7 steps): 21 s on 16 vCPUs (AMD EPYC).", "Together these used 22 vCPU-hours.", "These runs were for 5 cuts of its faces together."]}}